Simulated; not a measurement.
{"formula": "GaNbO4", "space_group": "C2/m", "property": "elastic stiffness", "method": {"name": "r²SCAN, from the stresses under strains of about 1% with the atoms relaxed, at 0 K", "program": "dft", "known_error": "In our tests of r²SCAN on semiconductors and insulators without moments, the bulk modulus was typically 6% from the measured one (167 crystals), and the shear modulus 4%, mostly too high (57)."}, "notes": ["The constants are the independent ones, in Voigt's notation, with x along a and y in the plane of a and b.", "The first three moduli are a polycrystal's, as Hill's means of Reuss's and Voigt's bounds, and they give the sound speeds and the Debye temperature. The hydrostatic bulk modulus is a single crystal's, in the limit of zero pressure. The minimum conductivity is Cahill's estimate of what vibrations alone would carry in the same solid fully disordered, at high temperature, and isn't the crystal's.", "An elastically stable crystal can still have unstable vibrations.", "The remaining notes are on the crystal's structure and ground state.", "In a wide-gap oxide of Ti, V, Nb, Ta, Mo or W, the gap in r²SCAN is typically 0 to 15% below the measured edge of absorption, by our tests."], "values": {"bulk_modulus_GPa": 188, "shear_modulus_GPa": 67.3, "young_modulus_GPa": 180, "poisson_ratio": 0.34, "elastically_stable": true, "elastic_constants_GPa": {"C11": 267, "C12": 151, "C13": 127, "C22": 325, "C23": 112, "C33": 325, "C44": 56.0, "C55": 57.8, "C66": 58.1, "C15": -2.9, "C25": -9.1, "C35": 3.4, "C46": -5.4}, "density_g_per_cm3": 5.04, "hydrostatic_bulk_modulus_GPa": 188, "bulk_modulus_bounds_GPa": [188, 189], "shear_modulus_bounds_GPa": [65.1, 69.6], "universal_anisotropy_index": 0.35, "bulk_over_shear_modulus": 2.79, "young_moduli_along_x_y_z_GPa": [177, 232, 258], "linear_compressibilities_along_x_y_z_per_TPa": [2.06, 1.53, 1.75], "longitudinal_sound_speed_km_per_s": 7.43, "transverse_sound_speed_km_per_s": 3.65, "mean_sound_speed_km_per_s": 4.1, "debye_temperature_K": 527, "minimum_lattice_thermal_conductivity_W_per_m_K": 1.5}, "structure": {"cell": {"a": 12.491, "b": 3.795, "c": 6.622, "beta": 107.9}, "sites": [["Ga", "4i", 0.1976, 0, 0.316], ["Nb", "4i", 0.1035, 0, 0.7323], ["O", "4i", 0.0543, 0, 0.3649], ["O", "4i", 0.1379, 0, 0.0162], ["O", "4i", 0.259, 0, 0.6454], ["O", "4i", 0.3622, 0, 0.2979]], "relaxed_in": "r²SCAN", "starting_structure": "a calculated one from the Materials Project"}, "ground_state": {"method": "r²SCAN", "program": "dft", "energy_above_hull_meV_per_atom": 0, "magnetic_order": "none"}, "run_times": {"this_property": ["r²SCAN relaxation in a fixed cell for the elastic constants, 9 runs (12 atoms, 135 k-points): from 7 s (2 steps) to 16 s (5 steps) on 16 vCPUs (AMD EPYC), summing to 1.8 min."]}}